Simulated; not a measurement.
{"material": "TaNi₂ on Ga₂AsSb(001)", "family": "metallic compounds on III–V and II–VI semiconductors", "design": {"semiconductor": "Ga2AsSb", "face": "(001)", "contact": "TaNi2"}, "name": "TaNi₂ on Ga₂AsSb(001)", "semiconductor": "Ga2AsSb", "semiconductor_face": "(001)", "contact": "TaNi2", "contact_structure": "relaxed from COD 1522278", "contact_space_group": "I4/mmm", "spin": "none, so any magnetic order is left out", "terminating_element": null, "segregated_element": null, "method": "Periodic cells of alternating semiconductor and contact, each with two interfaces and its own orientation of the contact, which takes the strain. The learned potential PET-MAD chose each cell's endings and arrangement. Our DFT code then relaxed all but the semiconductor's middle in r²SCAN (PAW, 480 eV). A barrier joins r²SCAN's Fermi level to the bulk's HSE06 band edges through the electrostatic potential in that middle, with spin–orbit coupling in the valence edge. It and the interface energy are means of the cell's two interfaces. The interface energy is against the bulk semiconductor and the strained contact, whose strain energy is the learned potential's, at the chemical potentials given, which are in the middle of any range that is left free, and against the pure element for any added atoms. That with no reservoir has each cell at the potentials that favour it least, of those that the two crystals allow with the difference between the two mixed elements held as given. A relaxation has settled once its forces are under 0.12 eV/Å and the next step promises under 0.03 eV, or once they are under 0.35 eV/Å and two steps have gained under 0.03 eV.", "check_against_measurements": {"summary": "This method failed its comparison with measurements on such contacts. Against 47 published barriers of cleanly laid contacts on III–V crystals, nearly all pure metals and two on an antimony-covered face, it was 0.30 eV off (root mean square), and 0.19 eV too low on average. The difference between two contacts on one crystal was 0.22 eV off, which is worse than the 0.17 eV of predicting none, though the difference between two semiconductors under one metal did beat that. These compounds, the ordered alloys and interface energies are unchecked. So these values are this method's, and aren't known to be a real contact's.", "properties": {}}, "notes": ["arsenic's chemical potential is against its layers as r²SCAN relaxed them, which lie much further apart than in grey arsenic", "every interface is clean and at 0 K; the search lets the outer 3 to 4 Å of each crystal mix, which for a reactive metal can take up most or all of the contact, as that may be only 11 Å thick", "the search is short and can miss the lowest arrangement, and the barriers have no image lowering or band bending", "the k-mesh is shifted to leave out the zone's centre, so states at a band's very edge aren't sampled; a negative barrier means that the Fermi level lies in the band, and its size is rough", "VASP supplied the band edges' small steps from the k-mesh to the true extrema, and the spin–orbit shift", "the two mixed elements' chemical potentials differ as the energies of formation of GaAs and GaSb do, or as nearly as the contact allows", "Ga₂AsSb is an ordered crystal, which stands for the alloy with equal parts", "a parent compound's calculated gap is 0.2 to 0.4 eV too narrow, so this crystal's is probably narrower than the real alloy's"], "caution": "Some of these results are doubtful; see the notes after them.", "electron_barrier_eV": 0.23, "hole_barrier_eV": 0.18, "hse06_band_gap_eV": 0.41, "interface_energy_J_per_m2": 0.76, "interface_energy_with_no_reservoir_J_per_m2": 1.14, "values_are": "means over the cells", "cells_without_a_result": 0, "barrier_standard_error_eV": 0.08, "barrier_standard_error_is": "from the 0.14 eV by which such a contact's cells usually scatter", "chemical_potentials_against_the_elements_eV": {"Ga": -0.2, "As": -0.63, "Sb": -0.2, "Ta": -0.48, "Ni": -0.24}, "cells": [{"contact_face": "(101)", "contact_strains_percent": [-0.4, -1.0], "area_angstrom2": 104.6, "formula": "As25Ga50Ni81Sb24Ta32", "electron_barrier_eV": 0.18, "hole_barrier_eV": 0.24, "interface_energy_J_per_m2": 0.61, "rough_electron_barriers_at_the_semiconductors_upper_and_lower_faces_from_the_field_in_its_middle_eV": [0.28, 0.07], "k_mesh": [4, 2, 1], "largest_force_eV_per_angstrom": 0.095, "relaxation_settled": true, "thickest_mixed_layer_angstrom": 0.0, "contact_atoms": 113, "contact_atoms_over_3.6_angstrom_from_the_semiconductors": 65, "structure_from_the_learned_potential": {"lattice_angstrom": [[8.351, 0.0, 0.0], [0.0, 12.527, 0.0], [2.708, -2.46, 37.05]], "species": ["Ni", "Ni", "Ni", "Ni", "Ni", "Ni", "Ni", "Ni", "Ta", "Ta", "Ta", "Ta", "Ta", "Ta", "Ta", "Ta", "Ni", "Ni", "Ni", "Ni", "Ni", "Ni", "Ni", "Ni", "Ni", "Ni", "Ni", "Ni", "Ni", "Ni", "Ni", "Ni", "As", "Ga", "Ga", "Ga", "Ga", "Ga", "Ga", "Ga", "Sb", "Sb", "Sb", "Sb", "Sb", "Sb", "Ga", "Ga", "Ga", "Ga", "Ga", "Ga", "As", "As", "As", "As", "As", "As", "Ga", "Ga", "Ga", "Ga", "Ga", "Ga", "Sb", "Sb", "Sb", "Sb", "Sb", "Sb", "Ga", "Ga", "Ga", "Ga", "Ga", "Ga", "As", "As", "As", "As", "As", "As", "Ga", "Ga", "Ga", "Ga", "Ga", "Ga", "Sb", "Sb", "Sb", "Sb", "Sb", "Sb", "Ga", "Ga", "Ga", "Ga", "Ga", "Ga", "As", "As", "As", "As", "As", "As", "Ga", "Ga", "Ga", "Ga", "Ga", "Ga", "Sb", "Sb", "Sb", "Sb", "Sb", "Sb", "Ga", "Ga", "Ga", "Ga", "Ga", "Ga", "Ga", "As", "As", "As", "As", "As", "As", "Ni", "Ni", "Ni", "Ni", "Ni", "Ni", "Ni", "Ni", "Ni", "Ni", "Ni", "Ni", "Ni", "Ni", "Ni", "Ni", "Ni", "Ta", "Ta", "Ta", "Ta", "Ta", "Ta", "Ta", "Ta", "Ni", "Ni", "Ni", "Ni", "Ni", "Ni", "Ni", "Ni", "Ni", "Ni", "Ni", "Ni", "Ni", "Ni", "Ni", "Ni", "Ta", "Ta", "Ta", "Ta", "Ta", "Ta", "Ta", "Ta", "Ni", "Ni", "Ni", "Ni", "Ni", "Ni", "Ni", "Ni", "Ni", "Ni", "Ni", "Ni", "Ni", "Ni", "Ni", "Ni", "Ta", "Ta", "Ta", "Ta", "Ta", "Ta", "Ta", "Ta", "Ni", "Ni", "Ni", "Ni", "Ni", "Ni", "Ni", "Ni"], "cartesian_positions_angstrom": [[0.776, -0.012, -15.774], [4.94, 7.876, -15.758], [4.943, 4.671, -15.769], [0.768, 9.388, -15.754], [0.774, 3.16, -15.759], [4.955, 1.572, -15.745], [4.951, 10.949, -15.751], [0.767, 6.268, -15.708], [3.207, -0.004, -14.786], [7.369, 7.853, -14.746], [7.369, 4.683, -14.747], [7.358, 1.569, -14.75], [7.357, 10.959, -14.747], [3.176, 6.267, -14.74], [3.189, 3.15, -14.738], [3.187, 9.388, -14.732], [5.587, 6.267, -13.939], [1.409, 1.591, -13.892], [1.407, 10.936, -13.876], [5.564, 9.412, -13.813], [5.567, 3.127, -13.825], [1.405, 7.858, -13.79], [1.406, 4.677, -13.788], [5.583, -0.005, -13.8], [8.006, 0.002, -12.844], [7.977, 6.265, -12.786], [3.766, 1.537, -12.773], [3.761, 10.993, -12.759], [3.81, 4.736, -12.762], [7.968, 9.413, -12.747], [3.81, 7.792, -12.761], [7.968, 3.114, -12.753], [2.012, 0.006, -12.221], [6.219, 7.788, -12.13], [6.221, 4.744, -12.132], [2.037, 3.111, -12.028], [2.039, 9.412, -12.022], [6.19, 10.95, -12.018], [6.189, 1.581, -12.031], [1.995, 6.268, -12.006], [4.334, 6.265, -10.452], [0.028, 2.204, -10.313], [0.032, 10.328, -10.309], [4.155, 10.442, -10.252], [4.159, 2.093, -10.26], [8.288, 6.267, -10.232], [0.062, 12.531, -8.779], [4.211, 4.207, -8.676], [4.216, 8.324, -8.675], [4.119, 12.532, -8.654], [8.316, 4.194, -8.614], [8.316, 8.338, -8.611], [6.284, 0.006, -7.366], [6.254, 4.191, -7.247], [6.254, 8.345, -7.244], [2.067, 12.533, -7.278], [2.098, 4.198, -7.307], [2.1, 8.338, -7.308], [6.264, 10.476, -5.919], [6.264, 2.063, -5.919], [6.259, 6.268, -5.882], [2.087, 10.431, -5.914], [2.087, 2.106, -5.913], [2.092, 6.269, -5.907], [0.0, 10.439, -4.326], [8.351, 2.088, -4.326], [0.0, 6.264, -4.326], [4.176, 10.439, -4.326], [4.176, 2.088, -4.326], [4.176, 6.264, -4.326], [0.0, 0.0, -2.748], [8.351, 4.176, -2.748], [8.351, 8.351, -2.748], [4.176, 12.527, -2.748], [4.176, 4.176, -2.748], [4.176, 8.351, -2.748], [6.264, 0.0, -1.374], [6.264, 4.176, -1.374], [6.264, 8.351, -1.374], [2.088, 12.527, -1.374], [2.088, 4.176, -1.374], [2.088, 8.351, -1.374], [6.264, 10.439, 0.0], [6.264, 2.088, 0.0], [6.264, 6.264, 0.0], [2.088, 10.439, 0.0], [2.088, 2.088, 0.0], [2.088, 6.264, 0.0], [0.0, 10.439, 1.579], [8.351, 2.088, 1.579], [0.0, 6.264, 1.579], [4.176, 10.439, 1.579], [4.176, 2.088, 1.579], [4.176, 6.264, 1.579], [0.0, 0.0, 3.158], [8.351, 4.176, 3.158], [8.351, 8.351, 3.158], [4.176, 12.527, 3.158], [4.176, 4.176, 3.158], [4.176, 8.351, 3.158], [6.264, 0.0, 4.531], [6.264, 4.176, 4.531], [6.264, 8.351, 4.531], [2.088, 12.527, 4.531], [2.088, 4.176, 4.531], [2.088, 8.351, 4.531], [6.231, 10.452, 5.917], [6.292, 2.089, 5.895], [6.267, 6.25, 5.923], [2.103, 10.428, 5.904], [2.028, 2.084, 5.921], [2.097, 6.283, 5.929], [4.177, 2.131, 7.407], [-0.001, 10.306, 7.44], [0.005, 6.278, 7.518], [4.194, 6.339, 7.541], [4.157, 10.415, 7.568], [8.314, 2.066, 7.612], [4.085, 4.177, 9.034], [-0.006, 12.348, 9.083], [4.198, 0.088, 9.056], [0.238, 4.223, 9.179], [7.879, 8.324, 9.194], [4.752, 8.37, 9.227], [2.228, 3.845, 10.742], [6.356, 11.458, 10.742], [2.174, 0.731, 10.736], [6.351, 5.523, 10.801], [6.26, 2.25, 10.834], [2.102, 10.062, 10.856], [2.114, 6.898, 10.861], [6.296, 8.54, 10.904], [0.429, 11.729, 11.39], [4.617, 0.548, 11.376], [4.609, 3.926, 11.402], [0.341, 2.263, 11.5], [0.359, 5.328, 11.468], [4.466, 10.116, 11.525], [4.482, 6.902, 11.511], [0.377, 8.49, 11.527], [2.811, 2.213, 12.44], [6.94, 0.601, 12.467], [2.754, 11.723, 12.499], [6.926, 3.853, 12.517], [2.747, 8.494, 12.548], [6.991, 10.165, 12.556], [6.955, 6.896, 12.584], [2.75, 5.368, 12.588], [5.167, 8.519, 13.403], [0.977, 3.792, 13.451], [0.969, 0.694, 13.462], [5.154, 2.233, 13.436], [5.144, 11.655, 13.482], [0.979, 10.108, 13.48], [0.964, 6.932, 13.498], [5.14, 5.372, 13.497], [7.553, 2.221, 14.397], [7.575, 8.539, 14.41], [3.386, 3.735, 14.419], [3.384, 10.101, 14.416], [3.378, 0.72, 14.453], [3.385, 6.969, 14.472], [7.551, 11.692, 14.495], [7.552, 5.338, 14.496], [1.603, 8.536, 15.42], [5.778, 10.059, 15.402], [1.606, 11.663, 15.428], [5.764, 0.722, 15.445], [1.579, 2.24, 15.445], [5.771, 3.75, 15.421], [1.622, 5.339, 15.396], [5.794, 6.983, 15.395], [4.013, 8.518, 16.391], [8.181, 10.08, 16.409], [4.004, 11.646, 16.407], [8.174, 0.691, 16.428], [3.992, 2.243, 16.429], [8.179, 3.797, 16.409], [4.014, 5.368, 16.392], [8.191, 6.945, 16.403], [6.412, 8.514, 17.388], [2.24, 10.086, 17.386], [6.407, 11.634, 17.372], [2.224, 0.679, 17.414], [6.401, 2.252, 17.428], [2.234, 3.824, 17.392], [6.422, 5.38, 17.343], [2.243, 6.928, 17.359], [0.459, 8.505, 18.356], [4.629, 10.079, 18.379], [0.446, 11.627, 18.373], [4.623, 0.665, 18.381], [0.45, 2.262, 18.392], [4.63, 3.84, 18.362], [0.45, 5.373, 18.37], [4.63, 6.92, 18.353], [2.859, 8.498, 19.334], [7.032, 10.069, 19.344], [2.855, 11.635, 19.355], [7.027, 0.67, 19.351], [2.856, 2.259, 19.354], [7.03, 3.822, 19.356], [2.853, 5.372, 19.348], [7.028, 6.939, 19.336], [5.263, 8.484, 20.331], [1.082, 10.062, 20.338], [5.26, 11.646, 20.353], [1.094, 0.671, 20.323], [5.261, 2.267, 20.328], [1.078, 3.821, 20.368], [5.255, 5.37, 20.348], [1.093, 6.95, 20.322]]}, "structure_relaxed_in_r2scan": {"lattice_angstrom": [[8.351, 0.0, 0.0], [0.0, 12.527, 0.0], [2.709, -2.451, 37.026]], "species": ["Ni", "Ni", "Ni", "Ni", "Ni", "Ni", "Ni", "Ni", "Ta", "Ta", "Ta", "Ta", "Ta", "Ta", "Ta", "Ta", "Ni", "Ni", "Ni", "Ni", "Ni", "Ni", "Ni", "Ni", "Ni", "Ni", "Ni", "Ni", "Ni", "Ni", "Ni", "Ni", "As", "Ga", "Ga", "Ga", "Ga", "Ga", "Ga", "Ga", "Sb", "Sb", "Sb", "Sb", "Sb", "Sb", "Ga", "Ga", "Ga", "Ga", "Ga", "Ga", "As", "As", "As", "As", "As", "As", "Ga", "Ga", "Ga", "Ga", "Ga", "Ga", "Sb", "Sb", "Sb", "Sb", "Sb", "Sb", "Ga", "Ga", "Ga", "Ga", "Ga", "Ga", "As", "As", "As", "As", "As", "As", "Ga", "Ga", "Ga", "Ga", "Ga", "Ga", "Sb", "Sb", "Sb", "Sb", "Sb", "Sb", "Ga", "Ga", "Ga", "Ga", "Ga", "Ga", "As", "As", "As", "As", "As", "As", "Ga", "Ga", "Ga", "Ga", "Ga", "Ga", "Sb", "Sb", "Sb", "Sb", "Sb", "Sb", "Ga", "Ga", "Ga", "Ga", "Ga", "Ga", "Ga", "As", "As", "As", "As", "As", "As", "Ni", "Ni", "Ni", "Ni", "Ni", "Ni", "Ni", "Ni", "Ni", "Ni", "Ni", "Ni", "Ni", "Ni", "Ni", "Ni", "Ni", "Ta", "Ta", "Ta", "Ta", "Ta", "Ta", "Ta", "Ta", "Ni", "Ni", "Ni", "Ni", "Ni", "Ni", "Ni", "Ni", "Ni", "Ni", "Ni", "Ni", "Ni", "Ni", "Ni", "Ni", "Ta", "Ta", "Ta", "Ta", "Ta", "Ta", "Ta", "Ta", "Ni", "Ni", "Ni", "Ni", "Ni", "Ni", "Ni", "Ni", "Ni", "Ni", "Ni", "Ni", "Ni", "Ni", "Ni", "Ni", "Ta", "Ta", "Ta", "Ta", "Ta", "Ta", "Ta", "Ta", "Ni", "Ni", "Ni", "Ni", "Ni", "Ni", "Ni", "Ni"], "cartesian_positions_angstrom": [[0.765, -0.001, -15.778], [4.936, 7.854, -15.753], [4.942, 4.689, -15.761], [0.76, 9.407, -15.711], [0.76, 3.114, -15.712], [4.941, 1.573, -15.711], [4.946, 10.946, -15.717], [0.774, 6.281, -15.7], [3.207, -0.003, -14.787], [7.369, 7.853, -14.748], [7.372, 4.685, -14.755], [7.349, 1.558, -14.731], [7.347, 10.968, -14.732], [3.179, 6.271, -14.727], [3.183, 3.15, -14.727], [3.18, 9.382, -14.721], [5.586, 6.268, -13.954], [1.409, 1.54, -13.885], [1.404, 10.989, -13.881], [5.562, 9.386, -13.828], [5.567, 3.147, -13.842], [1.42, 7.854, -13.787], [1.421, 4.682, -13.802], [5.596, -0.002, -13.788], [8.006, 0.002, -12.798], [7.978, 6.263, -12.812], [3.781, 1.553, -12.798], [3.777, 10.981, -12.792], [3.818, 4.738, -12.756], [7.978, 9.415, -12.776], [3.817, 7.792, -12.748], [7.981, 3.122, -12.786], [2.039, 0.003, -12.189], [6.235, 7.786, -12.139], [6.233, 4.744, -12.146], [2.034, 3.104, -12.04], [2.034, 9.431, -12.03], [6.19, 10.924, -12.02], [6.192, 1.61, -12.028], [1.996, 6.263, -12.004], [4.339, 6.264, -10.482], [0.02, 2.187, -10.326], [0.018, 10.347, -10.32], [4.14, 10.436, -10.268], [4.144, 2.092, -10.274], [8.283, 6.267, -10.248], [0.071, 12.532, -8.774], [4.211, 4.211, -8.683], [4.212, 8.317, -8.681], [4.091, 12.53, -8.658], [8.312, 4.187, -8.629], [8.313, 8.345, -8.626], [6.275, 0.003, -7.375], [6.254, 4.191, -7.248], [6.254, 8.34, -7.246], [2.061, 12.531, -7.257], [2.095, 4.188, -7.304], [2.096, 8.344, -7.302], [6.263, 10.475, -5.922], [6.263, 2.057, -5.922], [6.26, 6.265, -5.878], [2.088, 10.427, -5.906], [2.088, 2.107, -5.905], [2.093, 6.266, -5.91], [0.0, 10.439, -4.326], [8.351, 2.088, -4.326], [0.0, 6.264, -4.326], [4.176, 10.439, -4.326], [4.176, 2.088, -4.326], [4.176, 6.264, -4.326], [0.0, 0.0, -2.748], [8.351, 4.176, -2.748], [8.351, 8.351, -2.748], [4.176, 12.527, -2.748], [4.176, 4.176, -2.748], [4.176, 8.351, -2.748], [6.264, 0.0, -1.374], [6.264, 4.176, -1.374], [6.264, 8.351, -1.374], [2.088, 12.527, -1.374], [2.088, 4.176, -1.374], [2.088, 8.351, -1.374], [6.264, 10.439, 0.0], [6.264, 2.088, 0.0], [6.264, 6.264, 0.0], [2.088, 10.439, 0.0], [2.088, 2.088, 0.0], [2.088, 6.264, 0.0], [0.0, 10.439, 1.579], [8.351, 2.088, 1.579], [0.0, 6.264, 1.579], [4.176, 10.439, 1.579], [4.176, 2.088, 1.579], [4.176, 6.264, 1.579], [0.0, 0.0, 3.158], [8.351, 4.176, 3.158], [8.351, 8.351, 3.158], [4.176, 12.527, 3.158], [4.176, 4.176, 3.158], [4.176, 8.351, 3.158], [6.264, 0.0, 4.531], [6.264, 4.176, 4.531], [6.264, 8.351, 4.531], [2.088, 12.527, 4.531], [2.088, 4.176, 4.531], [2.088, 8.351, 4.531], [6.243, 10.456, 5.927], [6.292, 2.088, 5.893], [6.268, 6.243, 5.93], [2.117, 10.43, 5.902], [2.038, 2.077, 5.923], [2.102, 6.286, 5.934], [4.188, 2.118, 7.426], [0.025, 10.314, 7.451], [0.012, 6.273, 7.531], [4.191, 6.331, 7.552], [4.16, 10.397, 7.566], [8.316, 2.061, 7.597], [4.078, 4.175, 9.045], [0.032, 12.372, 9.086], [4.244, 0.053, 9.056], [0.304, 4.194, 9.146], [7.857, 8.322, 9.155], [4.756, 8.362, 9.231], [2.222, 3.856, 10.758], [6.318, 11.373, 10.755], [2.104, 0.719, 10.752], [6.289, 5.491, 10.834], [6.247, 2.242, 10.843], [2.104, 10.044, 10.879], [2.082, 6.924, 10.864], [6.331, 8.683, 10.857], [0.364, 11.648, 11.415], [4.587, 0.569, 11.381], [4.584, 3.868, 11.431], [0.317, 2.313, 11.467], [0.322, 5.314, 11.47], [4.42, 10.063, 11.58], [4.48, 6.997, 11.501], [0.36, 8.53, 11.517], [2.782, 2.203, 12.46], [6.935, 0.63, 12.462], [2.737, 11.705, 12.49], [6.911, 3.813, 12.544], [2.717, 8.479, 12.596], [6.971, 10.144, 12.642], [6.944, 6.956, 12.541], [2.757, 5.406, 12.557], [5.167, 8.511, 13.422], [0.978, 3.797, 13.436], [0.962, 0.696, 13.446], [5.144, 2.224, 13.456], [5.148, 11.669, 13.468], [0.967, 10.107, 13.5], [0.951, 6.929, 13.488], [5.148, 5.394, 13.472], [7.552, 2.212, 14.401], [7.576, 8.498, 14.428], [3.4, 3.789, 14.366], [3.395, 10.116, 14.39], [3.374, 0.675, 14.434], [3.395, 6.944, 14.457], [7.565, 11.739, 14.464], [7.57, 5.353, 14.426], [1.634, 8.53, 15.377], [5.81, 10.095, 15.349], [1.61, 11.66, 15.418], [5.765, 0.705, 15.439], [1.612, 2.259, 15.378], [5.793, 3.793, 15.369], [1.625, 5.343, 15.388], [5.8, 6.934, 15.4], [4.03, 8.524, 16.376], [8.193, 10.082, 16.396], [4.014, 11.642, 16.404], [8.188, 0.699, 16.418], [4.005, 2.262, 16.402], [8.19, 3.808, 16.391], [4.019, 5.366, 16.393], [8.198, 6.942, 16.396], [6.42, 8.53, 17.345], [2.24, 10.067, 17.369], [6.407, 11.623, 17.373], [2.237, 0.707, 17.371], [6.41, 2.279, 17.374], [2.227, 3.804, 17.386], [6.412, 5.358, 17.368], [2.245, 6.948, 17.346], [0.452, 8.509, 18.357], [4.624, 10.063, 18.386], [0.455, 11.642, 18.353], [4.631, 0.698, 18.349], [0.442, 2.253, 18.393], [4.618, 3.813, 18.382], [0.453, 5.386, 18.36], [4.636, 6.952, 18.332], [2.848, 8.5, 19.332], [7.026, 10.073, 19.337], [2.845, 11.649, 19.334], [7.016, 0.676, 19.34], [2.844, 2.252, 19.354], [7.016, 3.822, 19.35], [2.848, 5.386, 19.336], [7.02, 6.954, 19.328], [5.25, 8.486, 20.346], [1.069, 10.076, 20.338], [5.251, 11.657, 20.335], [1.075, 0.661, 20.34], [5.241, 2.244, 20.361], [1.075, 3.83, 20.349], [5.244, 5.4, 20.342], [1.077, 6.955, 20.331]]}}, {"contact_face": "(101)", "contact_strains_percent": [6.2, -1.0], "area_angstrom2": 69.7, "formula": "As16Ga36Ni50Sb21Ta20", "electron_barrier_eV": 0.29, "hole_barrier_eV": 0.12, "interface_energy_J_per_m2": 0.59, "rough_electron_barriers_at_the_semiconductors_upper_and_lower_faces_from_the_field_in_its_middle_eV": [0.47, 0.12], "k_mesh": [4, 4, 1], "largest_force_eV_per_angstrom": 0.045, "relaxation_settled": true, "thickest_mixed_layer_angstrom": 0.0, "contact_atoms": 70, "contact_atoms_over_3.6_angstrom_from_the_semiconductors": 40, "structure_from_the_learned_potential": {"lattice_angstrom": [[-8.351, 0.0, 0.0], [-4.176, -8.351, 0.0], [3.16, -0.428, 39.212]], "species": ["Ni", "Ni", "Ni", "Ni", "Ni", "Ta", "Ta", "Ta", "Ta", "Ta", "Ni", "Ni", "Ni", "Ni", "Ni", "Ni", "Ni", "Ni", "Ni", "Ni", "Ga", "Ga", "Ga", "Ga", "Sb", "Sb", "Sb", "Sb", "Sb", "Ga", "Ga", "Ga", "Ga", "As", "As", "As", "As", "Ga", "Ga", "Ga", "Ga", "Sb", "Sb", "Sb", "Sb", "Ga", "Ga", "Ga", "Ga", "As", "As", "As", "As", "Ga", "Ga", "Ga", "Ga", "Sb", "Sb", "Sb", "Sb", "Ga", "Ga", "Ga", "Ga", "As", "As", "As", "As", "Ga", "Ga", "Ga", "Ga", "Sb", "Sb", "Sb", "Sb", "Ga", "Ga", "Ga", "Ga", "As", "As", "As", "As", "Ga", "Ga", "Ga", "Sb", "Sb", "Sb", "Sb", "Ga", "Ni", "Ni", "Ni", "Ni", "Ni", "Ni", "Ni", "Ni", "Ni", "Ni", "Ta", "Ta", "Ta", "Ta", "Ta", "Ni", "Ni", "Ni", "Ni", "Ni", "Ni", "Ni", "Ni", "Ni", "Ni", "Ta", "Ta", "Ta", "Ta", "Ta", "Ni", "Ni", "Ni", "Ni", "Ni", "Ni", "Ni", "Ni", "Ni", "Ni", "Ta", "Ta", "Ta", "Ta", "Ta", "Ni", "Ni", "Ni", "Ni", "Ni"], "cartesian_positions_angstrom": [[-4.851, -4.176, -15.611], [-4.856, -7.519, -15.61], [-4.855, -0.832, -15.61], [-9.025, -5.85, -15.542], [-9.024, -2.503, -15.54], [-7.31, -4.178, -14.654], [-7.297, -0.807, -14.644], [-7.297, -7.546, -14.644], [-3.111, -2.502, -14.629], [-3.11, -5.853, -14.627], [-5.572, -2.498, -13.855], [-5.571, -5.856, -13.853], [-9.74, -7.553, -13.769], [-1.391, -0.801, -13.772], [-9.741, -4.179, -13.715], [-3.802, -4.176, -12.888], [-7.983, -2.438, -12.806], [-7.982, -5.915, -12.804], [-3.798, -0.846, -12.773], [-3.798, -7.512, -12.774], [-6.218, -0.882, -12.062], [-6.22, -7.473, -12.062], [-2.029, -2.46, -12.031], [-10.384, -5.893, -12.027], [-6.258, -4.174, -11.936], [-4.21, -1.94, -10.346], [-4.219, -6.408, -10.347], [-8.36, -6.285, -10.252], [-8.359, -2.067, -10.25], [-4.219, -4.174, -8.794], [-8.336, -4.176, -8.68], [-12.5, -8.352, -8.598], [-4.151, 0.005, -8.597], [-10.467, -4.171, -7.355], [-6.256, -4.172, -7.32], [-10.421, -8.359, -7.243], [-2.069, 0.016, -7.244], [-10.446, -6.236, -5.915], [-6.258, -6.238, -5.903], [-6.258, -2.106, -5.903], [-2.094, -2.106, -5.916], [-8.351, -6.264, -4.326], [-4.176, -6.264, -4.326], [-4.176, -2.088, -4.326], [-8.351, -2.088, -4.326], [-8.351, -4.176, -2.748], [-4.176, -4.176, -2.748], [-4.176, 0.0, -2.748], [0.0, 0.0, -2.748], [-10.439, -4.176, -1.374], [-6.264, -4.176, -1.374], [-10.439, -8.351, -1.374], [-2.088, 0.0, -1.374], [-10.439, -6.264, 0.0], [-6.264, -6.264, 0.0], [-6.264, -2.088, 0.0], [-2.088, -2.088, 0.0], [-8.351, -6.264, 1.579], [-4.176, -6.264, 1.579], [-4.176, -2.088, 1.579], [-8.351, -2.088, 1.579], [-8.351, -4.176, 3.158], [-4.176, -4.176, 3.158], [-4.176, 0.0, 3.158], [0.0, 0.0, 3.158], [-10.439, -4.176, 4.531], [-6.264, -4.176, 4.531], [-10.439, -8.351, 4.531], [-2.088, 0.0, 4.531], [-10.447, -6.262, 5.895], [-6.26, -6.258, 5.962], [-6.26, -2.1, 5.911], [-2.098, -2.079, 5.896], [-8.364, -2.082, 7.465], [-8.401, -6.268, 7.503], [-4.168, -2.107, 7.496], [-4.128, -6.261, 7.538], [-4.314, -0.025, 9.079], [-8.474, -4.148, 9.066], [-8.247, -0.035, 9.102], [-4.01, -4.163, 9.144], [-6.282, -4.255, 10.281], [-6.305, -8.226, 10.308], [-10.441, -8.347, 10.62], [-10.351, -4.172, 10.7], [-6.325, -2.246, 11.634], [-2.117, -1.9, 11.651], [-6.453, -6.205, 11.774], [-4.154, -6.265, 13.352], [-8.442, -7.859, 13.383], [-4.238, -2.908, 13.382], [-8.395, -1.33, 13.399], [-8.44, -4.622, 13.599], [-6.645, -6.181, 14.245], [-6.658, -2.982, 14.258], [-2.477, -1.284, 14.266], [-2.445, -4.592, 14.381], [-10.812, -7.932, 14.44], [-4.907, -7.936, 15.262], [-4.898, -4.592, 15.287], [-4.886, -1.269, 15.31], [-9.066, -2.947, 15.31], [-9.066, -6.253, 15.333], [-7.324, -7.935, 16.149], [-3.159, -6.26, 16.179], [-7.324, -4.596, 16.18], [-7.331, -1.276, 16.176], [-3.151, -2.927, 16.179], [-5.597, -6.277, 17.078], [-1.42, -1.244, 17.091], [-9.765, -4.588, 17.116], [-9.772, -7.959, 17.095], [-5.588, -2.932, 17.114], [-8.013, -2.915, 18.03], [-3.836, -4.601, 18.031], [-8.016, -6.284, 18.01], [-12.188, -7.943, 18.023], [-3.835, -1.252, 18.017], [-2.088, -2.92, 18.977], [-6.262, -4.608, 18.966], [-10.438, -6.278, 18.972], [-6.262, -7.939, 18.966], [-6.26, -1.256, 18.976], [-4.516, -2.931, 19.905], [-8.7, -4.605, 19.885], [-4.514, -6.272, 19.911], [-8.689, -7.942, 19.91], [-8.689, -1.253, 19.915], [-6.944, -2.942, 20.819], [-2.768, -4.601, 20.836], [-6.941, -6.264, 20.824], [-11.111, -7.941, 20.845], [-2.762, -1.256, 20.841], [-9.372, -2.937, 21.765], [-5.205, -4.602, 21.769], [-9.372, -6.267, 21.766], [-5.199, -7.934, 21.766], [-5.199, -1.271, 21.766], [-3.453, -2.93, 22.708], [-7.614, -4.602, 22.72], [-3.454, -6.274, 22.709], [-7.626, -7.926, 22.697], [-7.625, -1.281, 22.695]]}, "structure_relaxed_in_r2scan": {"lattice_angstrom": [[-8.351, 0.0, 0.0], [-4.176, -8.351, 0.0], [3.185, -0.424, 39.203]], "species": ["Ni", "Ni", "Ni", "Ni", "Ni", "Ta", "Ta", "Ta", "Ta", "Ta", "Ni", "Ni", "Ni", "Ni", "Ni", "Ni", "Ni", "Ni", "Ni", "Ni", "Ga", "Ga", "Ga", "Ga", "Sb", "Sb", "Sb", "Sb", "Sb", "Ga", "Ga", "Ga", "Ga", "As", "As", "As", "As", "Ga", "Ga", "Ga", "Ga", "Sb", "Sb", "Sb", "Sb", "Ga", "Ga", "Ga", "Ga", "As", "As", "As", "As", "Ga", "Ga", "Ga", "Ga", "Sb", "Sb", "Sb", "Sb", "Ga", "Ga", "Ga", "Ga", "As", "As", "As", "As", "Ga", "Ga", "Ga", "Ga", "Sb", "Sb", "Sb", "Sb", "Ga", "Ga", "Ga", "Ga", "As", "As", "As", "As", "Ga", "Ga", "Ga", "Sb", "Sb", "Sb", "Sb", "Ga", "Ni", "Ni", "Ni", "Ni", "Ni", "Ni", "Ni", "Ni", "Ni", "Ni", "Ta", "Ta", "Ta", "Ta", "Ta", "Ni", "Ni", "Ni", "Ni", "Ni", "Ni", "Ni", "Ni", "Ni", "Ni", "Ta", "Ta", "Ta", "Ta", "Ta", "Ni", "Ni", "Ni", "Ni", "Ni", "Ni", "Ni", "Ni", "Ni", "Ni", "Ta", "Ta", "Ta", "Ta", "Ta", "Ni", "Ni", "Ni", "Ni", "Ni"], "cartesian_positions_angstrom": [[-4.867, -4.174, -15.622], [-4.859, -7.511, -15.567], [-4.863, -0.832, -15.565], [-9.048, -5.858, -15.525], [-9.048, -2.492, -15.53], [-7.336, -4.174, -14.671], [-7.312, -0.807, -14.634], [-7.311, -7.537, -14.635], [-3.124, -2.506, -14.621], [-3.128, -5.836, -14.62], [-5.587, -2.52, -13.876], [-5.588, -5.828, -13.874], [-9.762, -7.545, -13.767], [-1.411, -0.791, -13.772], [-9.772, -4.174, -13.72], [-3.809, -4.168, -12.845], [-8.002, -2.476, -12.833], [-8.01, -5.876, -12.832], [-3.831, -0.849, -12.804], [-3.829, -7.5, -12.804], [-6.237, -0.894, -12.064], [-6.239, -7.449, -12.061], [-2.039, -2.443, -12.023], [-10.397, -5.898, -12.019], [-6.258, -4.176, -11.95], [-4.214, -1.997, -10.366], [-4.213, -6.363, -10.359], [-8.351, -6.32, -10.275], [-8.355, -2.051, -10.269], [-4.2, -4.181, -8.76], [-8.299, -4.185, -8.7], [-12.49, -8.33, -8.614], [-4.139, -0.033, -8.613], [-10.438, -4.178, -7.352], [-6.246, -4.177, -7.3], [-10.411, -8.371, -7.25], [-2.059, 0.014, -7.25], [-10.441, -6.244, -5.915], [-6.258, -6.247, -5.896], [-6.258, -2.106, -5.894], [-2.089, -2.11, -5.915], [-8.351, -6.264, -4.326], [-4.176, -6.264, -4.326], [-4.176, -2.088, -4.326], [-8.351, -2.088, -4.326], [-8.351, -4.176, -2.748], [-4.176, -4.176, -2.748], [-4.176, 0.0, -2.748], [0.0, 0.0, -2.748], [-10.439, -4.176, -1.374], [-6.264, -4.176, -1.374], [-10.439, -8.351, -1.374], [-2.088, 0.0, -1.374], [-10.439, -6.264, 0.0], [-6.264, -6.264, 0.0], [-6.264, -2.088, 0.0], [-2.088, -2.088, 0.0], [-8.351, -6.264, 1.579], [-4.176, -6.264, 1.579], [-4.176, -2.088, 1.579], [-8.351, -2.088, 1.579], [-8.351, -4.176, 3.158], [-4.176, -4.176, 3.158], [-4.176, 0.0, 3.158], [0.0, 0.0, 3.158], [-10.439, -4.176, 4.531], [-6.264, -4.176, 4.531], [-10.439, -8.351, 4.531], [-2.088, 0.0, 4.531], [-10.444, -6.262, 5.892], [-6.254, -6.257, 5.96], [-6.252, -2.102, 5.921], [-2.095, -2.083, 5.902], [-8.362, -2.084, 7.464], [-8.395, -6.266, 7.491], [-4.157, -2.114, 7.51], [-4.125, -6.261, 7.536], [-4.323, -0.016, 9.064], [-8.467, -4.155, 9.054], [-8.238, -0.035, 9.09], [-3.994, -4.176, 9.163], [-6.275, -4.253, 10.282], [-6.297, -8.208, 10.291], [-10.444, -8.304, 10.611], [-10.313, -4.17, 10.732], [-6.344, -2.209, 11.592], [-2.131, -1.883, 11.636], [-6.465, -6.204, 11.784], [-4.157, -6.262, 13.361], [-8.433, -7.848, 13.41], [-4.245, -2.89, 13.389], [-8.379, -1.341, 13.406], [-8.434, -4.628, 13.59], [-6.655, -6.201, 14.266], [-6.659, -2.998, 14.3], [-2.466, -1.268, 14.287], [-2.443, -4.6, 14.348], [-10.816, -7.934, 14.408], [-4.91, -7.929, 15.297], [-4.898, -4.604, 15.295], [-4.898, -1.251, 15.324], [-9.078, -2.962, 15.309], [-9.083, -6.239, 15.336], [-7.321, -7.935, 16.169], [-3.156, -6.259, 16.176], [-7.329, -4.599, 16.179], [-7.336, -1.272, 16.175], [-3.151, -2.934, 16.164], [-5.592, -6.263, 17.089], [-1.42, -1.267, 17.077], [-9.77, -4.593, 17.116], [-9.771, -7.95, 17.099], [-5.593, -2.939, 17.088], [-8.018, -2.929, 18.029], [-3.842, -4.597, 18.03], [-8.019, -6.282, 18.023], [-12.2, -7.946, 18.006], [-3.847, -1.266, 18.007], [-2.089, -2.924, 18.972], [-6.264, -4.596, 18.97], [-10.437, -6.272, 18.97], [-6.264, -7.944, 18.962], [-6.261, -1.262, 18.966], [-4.51, -2.922, 19.915], [-8.686, -4.595, 19.908], [-4.512, -6.272, 19.898], [-8.686, -7.946, 19.899], [-8.687, -1.253, 19.899], [-6.94, -2.928, 20.827], [-2.77, -4.6, 20.825], [-6.944, -6.271, 20.81], [-11.118, -7.944, 20.812], [-2.764, -1.255, 20.819], [-9.366, -2.922, 21.765], [-5.198, -4.602, 21.76], [-9.367, -6.273, 21.764], [-5.194, -7.936, 21.761], [-5.193, -1.258, 21.768], [-3.445, -2.916, 22.692], [-7.61, -4.595, 22.694], [-3.446, -6.273, 22.691], [-7.615, -7.925, 22.685], [-7.615, -1.253, 22.693]]}}, {"contact_face": "(001)", "contact_strains_percent": [-1.0, -1.0], "area_angstrom2": 87.2, "formula": "As18Ga43Ni72Sb19Ta27", "electron_barrier_eV": 0.23, "hole_barrier_eV": 0.19, "interface_energy_J_per_m2": 1.09, "depth_of_the_deepest_atom_whose_bonding_differs_from_the_bulks_angstrom": 4.3, "k_mesh": [4, 4, 1], "largest_force_eV_per_angstrom": 0.062, "relaxation_settled": true, "thickest_mixed_layer_angstrom": 0.0, "contact_atoms": 99, "contact_atoms_over_3.6_angstrom_from_the_semiconductors": 63, "structure_from_the_learned_potential": {"lattice_angstrom": [[4.176, 8.351, 0.0], [-8.351, 4.176, 0.0], [5.1, 1.571, 36.638]], "species": ["Ta", "Ta", "Ta", "Ta", "Ta", "Ta", "Ta", "Ta", "Ta", "Ni", "Ni", "Ni", "Ni", "Ni", "Ni", "Ni", "Ni", "Ni", "Ni", "Ni", "Ni", "Ni", "Ni", "Ni", "Ni", "Ni", "Ni", "Ga", "Ga", "Ga", "Ga", "Ga", "Sb", "Sb", "Sb", "Sb", "Ga", "Ga", "Ga", "Ga", "Ga", "As", "As", "As", "As", "As", "Ga", "Ga", "Ga", "Ga", "Ga", "Sb", "Sb", "Sb", "Sb", "Sb", "Ga", "Ga", "Ga", "Ga", "Ga", "As", "As", "As", "As", "As", "Ga", "Ga", "Ga", "Ga", "Ga", "Sb", "Sb", "Sb", "Sb", "Sb", "Ga", "Ga", "Ga", "Ga", "Ga", "As", "As", "As", "As", "As", "Ga", "Ga", "Ga", "Ga", "Ga", "Sb", "Sb", "Sb", "Sb", "Sb", "Ga", "Ga", "Ga", "Ga", "Ga", "Ga", "Ga", "Ga", "As", "As", "As", "Ni", "Ni", "Ni", "Ni", "Ni", "Ni", "Ni", "Ni", "Ni", "Ni", "Ni", "Ni", "Ni", "Ni", "Ni", "Ni", "Ni", "Ni", "Ta", "Ta", "Ta", "Ta", "Ta", "Ta", "Ta", "Ta", "Ta", "Ni", "Ni", "Ni", "Ni", "Ni", "Ni", "Ni", "Ni", "Ni", "Ni", "Ni", "Ni", "Ni", "Ni", "Ni", "Ni", "Ni", "Ni", "Ta", "Ta", "Ta", "Ta", "Ta", "Ta", "Ta", "Ta", "Ta", "Ni", "Ni", "Ni", "Ni", "Ni", "Ni", "Ni", "Ni", "Ni", "Ni", "Ni", "Ni", "Ni", "Ni", "Ni", "Ni", "Ni", "Ni"], "cartesian_positions_angstrom": [[-5.81, 5.878, -14.807], [1.27, 5.92, -14.771], [-0.141, 3.068, -14.781], [-1.619, 7.218, -14.767], [2.552, 8.64, -14.771], [-2.888, 11.432, -14.759], [-0.156, 10.084, -14.753], [-2.904, 4.501, -14.766], [-4.326, 8.668, -14.758], [1.954, 3.821, -13.516], [-0.711, 5.192, -13.479], [-4.946, 3.905, -13.476], [0.393, 0.912, -13.466], [-3.834, 6.53, -13.468], [-2.195, 2.402, -13.463], [-2.194, 9.308, -13.446], [0.34, 7.938, -13.432], [-4.908, 10.802, -13.451], [2.443, 8.59, -12.172], [-0.129, 10.177, -12.167], [-2.828, 4.536, -12.161], [-5.948, 5.847, -12.164], [1.39, 5.925, -12.126], [-0.089, 3.038, -12.14], [-1.799, 7.137, -12.118], [-2.788, 11.476, -12.116], [-4.311, 8.691, -12.072], [1.975, 3.739, -11.073], [0.418, 7.968, -10.959], [-4.964, 3.934, -10.977], [0.493, 1.002, -10.934], [-3.888, 6.498, -10.976], [-0.717, 5.197, -10.879], [-2.12, 9.349, -10.812], [-2.236, 2.322, -10.79], [3.372, 6.663, -10.743], [-4.228, 4.751, -8.68], [0.008, 0.194, -8.631], [0.103, 7.657, -8.497], [-4.113, 7.493, -8.535], [-0.039, 5.148, -8.229], [-6.27, 4.179, -7.291], [2.123, 4.141, -7.395], [2.132, 8.388, -7.259], [-2.155, 4.233, -7.314], [-2.053, 8.29, -7.326], [-2.09, 10.415, -5.937], [-6.286, 6.268, -5.922], [2.139, 6.252, -5.937], [-2.092, 2.136, -5.918], [-2.107, 6.269, -5.877], [-4.176, 2.088, -4.326], [-4.176, 6.264, -4.326], [-4.176, 10.439, -4.326], [0.0, 2.088, -4.326], [0.0, 6.264, -4.326], [-4.176, 4.176, -2.748], [-4.176, 8.351, -2.748], [0.0, 0.0, -2.748], [0.0, 4.176, -2.748], [0.0, 8.351, -2.748], [-6.264, 4.176, -1.374], [2.088, 4.176, -1.374], [2.088, 8.351, -1.374], [-2.088, 4.176, -1.374], [-2.088, 8.351, -1.374], [-2.088, 10.439, 0.0], [-6.264, 6.264, 0.0], [2.088, 6.264, 0.0], [-2.088, 2.088, 0.0], [-2.088, 6.264, 0.0], [-4.176, 2.088, 1.579], [-4.176, 6.264, 1.579], [-4.176, 10.439, 1.579], [0.0, 2.088, 1.579], [0.0, 6.264, 1.579], [-4.176, 4.176, 3.158], [-4.176, 8.351, 3.158], [0.0, 0.0, 3.158], [0.0, 4.176, 3.158], [0.0, 8.351, 3.158], [-6.264, 4.176, 4.531], [2.088, 4.176, 4.531], [2.088, 8.351, 4.531], [-2.088, 4.176, 4.531], [-2.088, 8.351, 4.531], [-2.037, 10.482, 5.909], [-6.286, 6.273, 5.95], [2.086, 6.26, 5.931], [-2.056, 2.084, 5.93], [-2.17, 6.232, 5.896], [-4.154, 10.93, 7.475], [-0.039, 5.958, 7.464], [-4.199, 5.988, 7.517], [-4.147, 2.39, 7.519], [-0.013, 1.552, 7.614], [-0.153, 8.314, 8.568], [-3.702, 8.371, 8.618], [-4.232, 3.912, 10.083], [-1.174, 2.52, 10.126], [-6.944, 5.435, 10.194], [-0.041, 5.316, 10.158], [-4.06, 10.872, 10.21], [-1.487, 9.72, 10.258], [-5.64, 8.242, 10.312], [1.628, 8.202, 10.344], [-2.525, 6.547, 10.379], [-2.135, 4.409, 11.239], [-3.422, 8.605, 11.259], [-0.576, 7.64, 11.273], [-6.276, 3.439, 11.265], [-4.797, 6.102, 11.33], [-3.333, 1.934, 11.354], [2.063, 6.099, 11.31], [0.762, 3.353, 11.338], [-0.538, 0.372, 11.388], [-0.072, 5.407, 12.642], [-4.191, 3.969, 12.661], [-4.063, 10.766, 12.662], [-1.383, 9.661, 12.668], [-1.218, 2.503, 12.683], [-6.919, 5.447, 12.698], [-2.609, 6.618, 12.678], [-5.512, 8.209, 12.681], [1.473, 8.18, 12.697], [-3.417, 1.902, 13.956], [-4.807, 6.067, 13.955], [-0.634, 7.497, 13.957], [-3.384, 8.773, 13.97], [-6.229, 3.316, 13.984], [2.128, 6.068, 13.968], [-0.603, 0.435, 13.991], [0.755, 3.319, 13.992], [-2.029, 4.581, 13.984], [1.439, 8.172, 15.283], [-4.09, 10.808, 15.288], [-1.34, 9.617, 15.287], [0.018, 5.443, 15.283], [-5.492, 8.178, 15.28], [-2.684, 6.64, 15.275], [-1.282, 2.471, 15.302], [-6.918, 5.439, 15.304], [-4.136, 3.994, 15.296], [-0.681, 7.52, 16.592], [2.144, 6.08, 16.594], [-3.365, 8.742, 16.596], [-1.99, 4.563, 16.602], [0.745, 3.356, 16.605], [-4.824, 6.082, 16.596], [-3.409, 1.917, 16.596], [-0.609, 0.383, 16.604], [-6.232, 3.344, 16.607], [-2.73, 6.698, 17.916], [0.066, 5.399, 17.916], [-5.498, 8.154, 17.918], [-4.101, 3.98, 17.924], [-1.306, 2.535, 17.929], [-6.931, 5.388, 17.921], [-1.329, 9.575, 17.916], [1.428, 8.145, 17.912], [-4.083, 10.888, 17.922], [-0.73, 7.48, 19.227], [2.207, 6.088, 19.238], [-3.372, 8.776, 19.234], [-1.943, 4.618, 19.244], [0.755, 3.335, 19.243], [-4.892, 6.033, 19.242], [-3.392, 1.893, 19.243], [-0.688, 0.395, 19.243], [-6.165, 3.365, 19.241], [-2.799, 6.652, 20.55], [0.12, 5.435, 20.548], [-5.49, 8.158, 20.558], [-4.041, 3.998, 20.563], [-1.284, 2.525, 20.571], [-7.015, 5.392, 20.567], [-1.327, 9.613, 20.532], [1.364, 8.117, 20.55], [-4.019, 10.892, 20.556]]}, "structure_relaxed_in_r2scan": {"lattice_angstrom": [[4.176, 8.351, 0.0], [-8.351, 4.176, 0.0], [5.084, 1.541, 36.586]], "species": ["Ta", "Ta", "Ta", "Ta", "Ta", "Ta", "Ta", "Ta", "Ta", "Ni", "Ni", "Ni", "Ni", "Ni", "Ni", "Ni", "Ni", "Ni", "Ni", "Ni", "Ni", "Ni", "Ni", "Ni", "Ni", "Ni", "Ni", "Ga", "Ga", "Ga", "Ga", "Ga", "Sb", "Sb", "Sb", "Sb", "Ga", "Ga", "Ga", "Ga", "Ga", "As", "As", "As", "As", "As", "Ga", "Ga", "Ga", "Ga", "Ga", "Sb", "Sb", "Sb", "Sb", "Sb", "Ga", "Ga", "Ga", "Ga", "Ga", "As", "As", "As", "As", "As", "Ga", "Ga", "Ga", "Ga", "Ga", "Sb", "Sb", "Sb", "Sb", "Sb", "Ga", "Ga", "Ga", "Ga", "Ga", "As", "As", "As", "As", "As", "Ga", "Ga", "Ga", "Ga", "Ga", "Sb", "Sb", "Sb", "Sb", "Sb", "Ga", "Ga", "Ga", "Ga", "Ga", "Ga", "Ga", "Ga", "As", "As", "As", "Ni", "Ni", "Ni", "Ni", "Ni", "Ni", "Ni", "Ni", "Ni", "Ni", "Ni", "Ni", "Ni", "Ni", "Ni", "Ni", "Ni", "Ni", "Ta", "Ta", "Ta", "Ta", "Ta", "Ta", "Ta", "Ta", "Ta", "Ni", "Ni", "Ni", "Ni", "Ni", "Ni", "Ni", "Ni", "Ni", "Ni", "Ni", "Ni", "Ni", "Ni", "Ni", "Ni", "Ni", "Ni", "Ta", "Ta", "Ta", "Ta", "Ta", "Ta", "Ta", "Ta", "Ta", "Ni", "Ni", "Ni", "Ni", "Ni", "Ni", "Ni", "Ni", "Ni", "Ni", "Ni", "Ni", "Ni", "Ni", "Ni", "Ni", "Ni", "Ni"], "cartesian_positions_angstrom": [[-5.796, 5.89, -14.779], [1.281, 5.938, -14.76], [-0.131, 3.093, -14.756], [-1.607, 7.249, -14.742], [2.556, 8.675, -14.746], [-2.874, 11.46, -14.738], [-0.136, 10.098, -14.732], [-2.898, 4.535, -14.747], [-4.315, 8.708, -14.747], [1.971, 3.84, -13.501], [-0.709, 5.201, -13.442], [-4.914, 3.899, -13.441], [0.381, 0.911, -13.425], [-3.817, 6.58, -13.455], [-2.201, 2.459, -13.409], [-2.163, 9.34, -13.411], [0.353, 7.961, -13.4], [-4.908, 10.858, -13.408], [2.434, 8.62, -12.125], [-0.115, 10.206, -12.132], [-2.825, 4.628, -12.116], [-5.965, 5.841, -12.17], [1.412, 5.943, -12.132], [-0.027, 3.026, -12.131], [-1.808, 7.138, -12.097], [-2.751, 11.534, -12.093], [-4.283, 8.748, -12.124], [2.026, 3.767, -11.082], [0.393, 7.973, -10.973], [-4.913, 3.983, -10.964], [0.47, 0.996, -10.92], [-3.919, 6.592, -11.008], [-0.661, 5.188, -10.885], [-2.108, 9.388, -10.812], [-2.216, 2.376, -10.784], [3.376, 6.674, -10.742], [-4.281, 4.751, -8.598], [0.03, 0.216, -8.611], [0.094, 7.654, -8.501], [-4.15, 7.374, -8.505], [-0.046, 5.127, -8.214], [-6.289, 4.14, -7.229], [2.114, 4.131, -7.382], [2.128, 8.372, -7.26], [-2.156, 4.182, -7.319], [-2.082, 8.286, -7.359], [-2.098, 10.359, -5.924], [-6.29, 6.272, -5.906], [2.136, 6.232, -5.931], [-2.089, 2.116, -5.91], [-2.103, 6.255, -5.892], [-4.176, 2.088, -4.326], [-4.176, 6.264, -4.326], [-4.176, 10.439, -4.326], [0.0, 2.088, -4.326], [0.0, 6.264, -4.326], [-4.176, 4.176, -2.748], [-4.176, 8.351, -2.748], [0.0, 0.0, -2.748], [0.0, 4.176, -2.748], [0.0, 8.351, -2.748], [-6.264, 4.176, -1.374], [2.088, 4.176, -1.374], [2.088, 8.351, -1.374], [-2.088, 4.176, -1.374], [-2.088, 8.351, -1.374], [-2.088, 10.439, 0.0], [-6.264, 6.264, 0.0], [2.088, 6.264, 0.0], [-2.088, 2.088, 0.0], [-2.088, 6.264, 0.0], [-4.176, 2.088, 1.579], [-4.176, 6.264, 1.579], [-4.176, 10.439, 1.579], [0.0, 2.088, 1.579], [0.0, 6.264, 1.579], [-4.176, 4.176, 3.158], [-4.176, 8.351, 3.158], [0.0, 0.0, 3.158], [0.0, 4.176, 3.158], [0.0, 8.351, 3.158], [-6.264, 4.176, 4.531], [2.088, 4.176, 4.531], [2.088, 8.351, 4.531], [-2.088, 4.176, 4.531], [-2.088, 8.351, 4.531], [-2.036, 10.489, 5.923], [-6.271, 6.259, 5.932], [2.084, 6.265, 5.937], [-2.045, 2.088, 5.924], [-2.146, 6.227, 5.896], [-4.163, 10.992, 7.474], [-0.034, 6.083, 7.508], [-4.184, 6.062, 7.507], [-4.113, 2.481, 7.505], [0.024, 1.482, 7.617], [-0.178, 8.442, 8.628], [-3.556, 8.36, 8.746], [-4.228, 3.873, 10.043], [-1.256, 2.466, 10.178], [-6.896, 5.48, 10.19], [-0.059, 5.272, 10.138], [-4.038, 10.849, 10.22], [-1.602, 9.661, 10.302], [-5.743, 8.1, 10.283], [1.688, 8.186, 10.345], [-2.426, 6.576, 10.392], [-2.171, 4.398, 11.247], [-3.588, 8.589, 11.286], [-0.492, 7.659, 11.269], [-6.252, 3.472, 11.268], [-4.714, 6.014, 11.309], [-3.421, 1.892, 11.351], [2.078, 6.035, 11.277], [0.637, 3.328, 11.362], [-0.468, 0.382, 11.384], [-0.041, 5.423, 12.625], [-4.173, 3.938, 12.674], [-4.088, 10.781, 12.658], [-1.443, 9.572, 12.673], [-1.309, 2.476, 12.684], [-6.899, 5.457, 12.695], [-2.594, 6.696, 12.67], [-5.592, 8.129, 12.663], [1.505, 8.143, 12.683], [-3.45, 1.874, 13.955], [-4.802, 6.046, 13.951], [-0.626, 7.481, 13.977], [-3.428, 8.778, 13.98], [-6.233, 3.297, 13.979], [2.134, 6.039, 13.956], [-0.596, 0.449, 13.997], [0.706, 3.296, 14.005], [-2.031, 4.593, 13.972], [1.461, 8.148, 15.272], [-4.108, 10.848, 15.279], [-1.366, 9.578, 15.276], [0.036, 5.416, 15.274], [-5.524, 8.134, 15.271], [-2.704, 6.67, 15.264], [-1.35, 2.489, 15.293], [-6.894, 5.412, 15.289], [-4.128, 3.973, 15.278], [-0.668, 7.483, 16.582], [2.147, 6.057, 16.58], [-3.411, 8.767, 16.585], [-1.992, 4.602, 16.584], [0.721, 3.31, 16.593], [-4.819, 6.062, 16.586], [-3.442, 1.881, 16.587], [-0.615, 0.422, 16.594], [-6.221, 3.312, 16.588], [-2.738, 6.71, 17.903], [0.066, 5.378, 17.908], [-5.512, 8.143, 17.906], [-4.107, 3.972, 17.906], [-1.328, 2.54, 17.919], [-6.925, 5.37, 17.915], [-1.34, 9.55, 17.905], [1.429, 8.139, 17.899], [-4.096, 10.896, 17.91], [-0.712, 7.444, 19.216], [2.188, 6.083, 19.225], [-3.396, 8.788, 19.225], [-1.967, 4.628, 19.23], [0.756, 3.299, 19.23], [-4.884, 6.043, 19.23], [-3.409, 1.895, 19.225], [-0.686, 0.412, 19.23], [-6.173, 3.324, 19.224], [-2.792, 6.668, 20.534], [0.113, 5.394, 20.532], [-5.501, 8.163, 20.539], [-4.06, 4.0, 20.539], [-1.294, 2.535, 20.546], [-7.002, 5.358, 20.542], [-1.324, 9.571, 20.511], [1.363, 8.13, 20.528], [-4.041, 10.901, 20.538]]}}], "notes_on_the_results": {"notes": ["at electron barriers under 0.19 eV the Fermi level is inside r²SCAN's own conduction band, whose electrons may hold the barrier up", "at hole barriers under −0.03 eV the Fermi level is inside r²SCAN's own valence band, whose holes may hold the barrier up", "the search could add or remove atoms at the chemical potentials given, as if from a reservoir, and the interface energy includes what that gained; had the two crystals been their only source, with pure elements left over or the alloy's proportions shifted, the same cells would give 1.14 J/m², or less if those elements reacted in turn", "along (001) this ordered alloy is a stack of pure planes, and the search tried only three of each face's four endings, so which parent compound's layer meets the contact, and a surplus of up to a plane, may come from that limit or from only a slight preference"]}, "run_times": ["structure search with the learned potential PET-MAD, 8 runs (109 to 212 atoms): 452 to 1,040 s each on 16 vCPUs (AMD EPYC, Intel Xeon).", "r²SCAN relaxation in our DFT code (212 atoms): 431 s on 60 vCPUs (AMD EPYC).", "r²SCAN single point in our DFT code (212 atoms): 1,351 s on 60 vCPUs (AMD EPYC).", "r²SCAN relaxation in our DFT code, 2 runs (143 to 179 atoms): 171 to 876 s each on 16 vCPUs (AMD EPYC, Intel Xeon).", "r²SCAN single point in our DFT code, 2 runs (143 to 179 atoms): 164 to 317 s each on 60 vCPUs (AMD EPYC)."]}